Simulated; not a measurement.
{"formula": "BaSO4", "space_group": "Pnma", "property": "the electronic and static permittivities, Born charges and optical vibrations at Γ", "method": {"name": "a repeat of the dielectric response, starting from the crystal as relaxed in r²SCAN", "program": "VASP 6.6.1", "run_in": "r²SCAN", "the_first_calculation_was_run_in": "r²SCAN", "as_run": ["VASP calculated the response to a field from finite fields, and the vibrations at Γ from displacements in r²SCAN, for the crystal as our DFT code relaxed it."], "by_quantity": ["birefringence: r²SCAN, of the electrons alone, at long wavelengths; in size", "refractive index: r²SCAN, of the electrons alone, at long wavelengths"], "the_first_calculation_in_general": "Perturbation theory gives the electronic permittivity and, except in most magnets, the Born charges. Where it can't take the ground state's functional, another stands in. Harmonic vibrations give the ions' part. Against measurements, r²SCAN's electronic permittivity was typically 5% off (HSE06's 2%), at worst 31% high or 66% low, and the top frequency 3%. Across 120 crystals, r²SCAN's static permittivity was typically 4% off below 20, and 21% above. Our DFT code gives the electrons' response and force constants. A repeat uses VASP. Our own scripts take slopes where runs give only forces or Berry phases, impose symmetry and sum rules, find the modes, and apply Gonze and Lee's formulas.", "caveats": ["VASP's response to a field is on a fixed k-mesh, and unlike our DFT code's has no test of its own error."]}, "notes": ["VASP calculated the response to a field from finite fields, and the vibrations at Γ from displacements in r²SCAN, for the crystal as our DFT code relaxed it.", "VASP's response to a field is on a fixed k-mesh, and unlike our DFT code's has no test of its own error. We set its finite fields up to 2.5 times as strong as those from which VASP warns of tunnelling."], "values": {"electronic_permittivity": 2.73, "static_permittivity": 10.6, "refractive_index": 1.652, "birefringence": 0.015, "lowest_optical_vibration_at_Γ_in_cm⁻¹": 52, "highest_vibration_at_Γ_without_the_longitudinal_shift_in_cm⁻¹": 1210, "highest_vibration_at_Γ_with_the_longitudinal_shift_in_cm⁻¹": 1223}, "structure": {"cell": {"a": 8.906, "b": 5.453, "c": 7.176}, "sites": [["Ba", "4c", 0.1846, 0.25, 0.1577], ["S", "4c", 0.0635, 0.25, 0.6906], ["O", "4c", 0.1852, 0.25, 0.5503], ["O", "4c", 0.4136, 0.25, 0.8942], ["O", "8d", 0.0807, 0.029, 0.8115]], "relaxed_in": "r²SCAN", "starting_structure": "a measured one from the Crystallography Open Database"}, "notes_on_the_results": {"notes": ["Electronic permittivity ε∞, with the ions held: 2.76 along a, 2.71 along b and 2.71 along c, with a mean of 2.73. Well below the gap and above the vibrations, the mean gives a refractive index of 1.652, and the birefringence is 0.015.", "Born charges in e, as means over directions: Ba +2.77, S +3.48, O1 −1.54 (principal values −2.29, −1.22 and −1.11), O2 −1.49 (principal values −2.44, −1.05 and −0.98), O3 −1.61 (principal values −2.29, −1.31 and −1.24).", "Static permittivity, with the ions free and the cell held: 8.31 along a, 14.9 along b and 8.46 along c, with a mean of 10.6. Of the 7.83 that the ions add to the mean, 3.41 comes from the vibration at 69 cm⁻¹ (kinetic energy 62% O, 27% Ba and 11% S), 0.69 from that at 108 cm⁻¹ (66% Ba and 28% O) and 0.67 from that at 88 cm⁻¹ (50% O and 47% Ba). The polar vibrations' mean frequency, weighted by what each adds and taken over inverse squares, is 89 cm⁻¹.", "Optical vibrations at Γ, without the longitudinal shift, run from 52 to 1210 cm⁻¹, and number 69. The lowest one's kinetic energy is 82% Ba and 17% O, and the highest one's 54% O and 46% S. With the field that a long polar wave brings, the highest frequency in any direction is 1223 cm⁻¹."]}, "run_times": {"this_calculation": ["VASP, r²SCAN finite-field permittivity and Born charges with their ground state (24 atoms, 36 k-points): 44 min on 16 vCPUs (AMD EPYC).", "VASP, r²SCAN forces in one displaced cell for Γ phonons, 22 runs (24 atoms, 36 k-points): 2.6 to 30 min each on 16 vCPUs, summing to 1.9 h.", "Together these used 43 vCPU-hours."]}}